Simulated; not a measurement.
{"formula": "Mn3RhSe6", "space_group": "R3", "property": "magnetic ground state among collinear orders", "method": {"name": "r²SCAN", "program": "dft", "known_error": "On metals of V to Ni other than oxides and halides in our tests, it told rightly whether a magnet has a net moment or is an antiferromagnet in 82 of 96, made strong magnets' net moments 14% too large on average, and gave moments to 13 of 22 that have no magnetic order. Its competing phases and elements may have used one too. Put on one zero, their energies agreed within 0.13 meV per atom in nine of ten, but about one magnetic run in fifty ended in another state."}, "notes": ["The moments are spins alone, and a site's is that within a sphere whose radius is about 0.4 of its atom's shortest bond.", "A label such as Mn1 counts that element's sites, in the structure's order.", "The polarisation is averaged over about 0.1 eV.", "Without a U, r²SCAN can turn an insulating sulfide or selenide with moments into a metal, as r²SCAN did GaV₄S₈ in our tests, though most such metals had no gap in HSE06 either.", "r²SCAN can give a metal moments that are too large, or that the real one lacks, and can choose the wrong order."], "caution": "Some of these results are doubtful; see the notes after them.", "structure": {"cell": {"a": 6.446, "c": 17.123}, "sites": [["Mn", "3a", 0, 0, 0], ["Mn", "3a", 0, 0, 0.191], ["Mn", "3a", 0, 0, 0.4947], ["Rh", "3a", 0, 0, 0.6854], ["Se", "9b", 0.0074, 0.698, 0.5933], ["Se", "9b", 0.0236, 0.3475, 0.7579]], "relaxed_in": "r²SCAN", "starting_structure": "a calculated one from the Alexandria database"}, "values": {"magnetic_order": "ferromagnetic", "kind_of_order_is_decided_in_this_method": true, "net_moment_μB_per_formula_unit": 12.0, "magnetisation_T": 0.68, "site_moments_μB": {"Mn1": 3.86, "Mn2": 4.04, "Mn3": 3.94, "Rh": 0.11, "Se1": -0.09, "Se2": -0.09}, "spin_polarisation_at_fermi_level_percent": 100, "whole_band_gap_of_the_insulating_spin_eV": 0.81, "list_of_orders": [{"order": "parallel spins", "energy_meV_per_magnetic_atom": 0}, {"order": "spins opposed in all of the Mn1–Mn2 pairs at 3.27 Å, none of the Mn2–Mn3 pairs at 3.76 Å, none of the Mn1–Mn2 pairs at 4.45 Å and none of the Mn1–Mn3 pairs at 4.75 Å", "energy_meV_per_magnetic_atom": 61}, {"order": "spins opposed in none of the Mn1–Mn2 pairs at 3.27 Å, 1/3 of the Mn2–Mn3 pairs at 3.76 Å, 2/3 of the Mn1–Mn2 pairs at 4.45 Å and 1/3 of the Mn1–Mn3 pairs at 4.75 Å", "energy_meV_per_magnetic_atom": 80}]}, "ground_state": {"method": "r²SCAN", "program": "dft", "energy_above_hull_meV_per_atom": 69}, "notes_on_the_results": {"notes": ["By their coarse meshes of k-points, the list's energies can be several meV off.", "This is the lowest state found from 16 collinear starts. The list's distances and energies, per Mn, are from rougher runs with fewer k-points, on the structure relaxed from parallel spins. With the two compared states relaxed and with the full k-points, the best other state lies 55 meV per Mn higher. The list leaves out further states, from +84 up.", "The Mn ions lie on a symmetry axis and, by a rough count from the net moment, may have their d level partly filled, and no run started from a Jahn–Teller distortion that alternates from ion to ion. So r²SCAN could have missed a gap that needs such a distortion, or an order of the orbitals or charges.", "It is a half-metal, with its gap in the minority spin."]}}